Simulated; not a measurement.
{"formula": "Sc2Ru3Al2", "space_group": "C2/m", "property": "relaxed structure and formation energy", "method": {"name": "r²SCAN", "program": "dft", "known_error": "On alloys and other crystals with few anions or none in our tests, it missed measured formation enthalpies by 0.05 eV per atom and volumes by 1.5% on average. Its competing phases and elements may have used any of our builds. Put on one zero, their energies agreed within 0.13 meV per atom in nine of ten, but about one magnetic run in fifty ended in another state."}, "notes": ["The hull is built from a list of measured and predicted phases of these elements, in the same method. Most of those were relaxed by a learned potential and then loosely by DFT, which in a few left the potential's cell as it was.", "In our tests the cohesive energies of 22 transition metals missed by 0.4 eV per atom on average, and a compound carries its elements' errors in proportion.", "The states at the Fermi level are averaged over about 0.1 eV.", "A label such as Ru1 counts that element's sites, in the structure's order.", "The formation energy is relative to hcp Sc (ferromagnetic in r²SCAN, unlike the real metal; the moments lower that metal by about 40 meV per Sc atom), hcp Ru and fcc Al.", "Our list of phases has no other structure of this formula, so none was compared."], "values": {"formation_energy_eV_per_atom": -0.61, "energy_above_hull_meV_per_atom": 58, "cohesive_energy_eV_per_atom": 5.49, "band_gap_eV": 0.0, "states_at_fermi_level_per_eV_per_atom": 0.22, "unenhanced_sommerfeld_coefficient_mJ_per_K2_per_mol_of_atoms": 0.51, "density_g_per_cm3": 6.8, "volume_Å3_per_atom": 15.61, "magnetic_order": "none", "dimensions_of_bonding": 3, "is_polar": false, "nearest_neighbours_Å": {"Ru–Ru": 2.48, "Ru–Al": 2.54, "Sc–Ru": 2.71}, "neighbours": {"Sc": "7 Ru at 2.71 to 2.94 Å, 4 Al (2 at 2.94, 1 at 2.95 and 1 at 3.19 Å) and 3 Sc (2 at 3.15 and 1 at 3.25 Å)", "Ru1": "2 Al at 2.55 Å and 6 Sc (4 at 2.71 and 2 at 2.78 Å)", "Ru2": "1 Ru at 2.48 Å, 5 Al (1 at 2.54, 2 at 2.67 and 2 at 2.96 Å) and 4 Sc (2 at 2.75, 1 at 2.84 and 1 at 2.94 Å)", "Al": "6 Ru at 2.54 to 2.96 Å, 3 Al (1 at 2.60 and 2 at 3.04 Å) and 4 Sc (2 at 2.94, 1 at 2.95 and 1 at 3.19 Å)"}, "lowest_mixture_of_other_formulas": [{"formula": "Sc6Ru5Al", "space_group": "Immm", "share_of_atoms": 0.571, "formation_energy_eV_per_atom": -0.613, "structure_is_from": "Alexandria"}, {"formula": "Ru2Al3", "space_group": "I4/mmm", "share_of_atoms": 0.238, "formation_energy_eV_per_atom": -0.766, "structure_is_from": "the Materials Project"}, {"formula": "RuAl", "space_group": "Pm-3m", "share_of_atoms": 0.191, "formation_energy_eV_per_atom": -0.712, "structure_is_from": "the Materials Project"}], "energy_above_that_mixture_meV_per_atom": 58}, "structure": {"cell": {"a": 7.878, "b": 4.343, "c": 6.677, "beta": 106.98}, "sites": [["Sc", "4i", 0.2951, 0, 0.8526], ["Ru", "2a", 0, 0, 0], ["Ru", "4i", 0.4118, 0, 0.3126], ["Al", "4i", 0.1177, 0, 0.3981]], "relaxed_in": "r²SCAN", "before_relaxation": {"source": "a calculated one from the Alexandria database", "space_group": "C2/m", "cell": {"a": 7.959, "b": 4.35, "c": 6.682, "beta": 106.45}, "sites": [["Sc", "4i", 0.2961, 0, 0.8516], ["Ru", "2a", 0, 0, 0], ["Ru", "4i", 0.4088, 0, 0.3121], ["Al", "4i", 0.1163, 0, 0.3987]]}}, "notes_on_the_results": {"notes": ["DFT reaches this structure both by itself and after a learned potential has taken the relaxation's first steps. No distortion of lower symmetry was looked for, except any that an order of spins or orbitals brings, so the crystal may be unstable against one.", "No lower state came from starting with parallel spins.", "It has no gap, as the valence and conduction bands overlap, by at least 0.69 eV."]}, "run_times": {"relaxation_and_ground_state": ["The learned potential PET-MAD, first guess at the structure, which DFT may not use (7 atoms): 13 s on 4 vCPUs (Intel Xeon).", "r²SCAN single point, 6 runs (7 atoms): from 8 s (320 k-points, light settings) to 23 s (810 k-points) on 4 vCPUs (AMD EPYC), summing to 85 s.", "r²SCAN relaxation (7 atoms, 405 k-points, 7 steps): 14 s on 16 vCPUs (AMD EPYC).", "r²SCAN relaxation (7 atoms, 144 k-points, 5 steps): 13 s on 4 vCPUs (AMD EPYC).", "r²SCAN single point with band energies, 2 runs (7 atoms, 405 k-points): 11 s (bands at 516 k-points) and 26 s (bands at 2,014 k-points) on 16 vCPUs (AMD EPYC).", "r²SCAN single point with band energies, 2 runs (7 atoms, 405 k-points): 11 s (bands at 20 k-points) and 12 s (bands at 15 k-points) on 4 vCPUs (AMD EPYC).", "Together these used 23 vCPU-minutes."]}}